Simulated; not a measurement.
{"series": "A film of a wurtzite-type crystal (0001), 8 cation planes thick, at the polar bulk's lattice, between Pt(111) electrodes, with 1/3 N added for each outermost cation at the top face", "what_changes": "the film", "about": "These values are gathered from the members' own records, and the series may have further members that aren't given here. A pair of members is compared in the methods that have both. The methods disagree on it if two put it in opposite orders, each by more than any stated margin, and it's otherwise too close to tell if one is within that margin. Signs are counted likewise. A percentage is null where the mean size is within the margin. Agreement between methods doesn't show that they're right.", "quantities": [{"quantity": "the electron barrier at the top electrode, with the polarisation pointing towards it, with HSE06's band edges, in eV", "methods_and_checks": ["Each is a shorted, periodic stack at 0 K, relaxed in r²SCAN+rVV10 in VASP from one domain, with interfaces that the learned potential PET-MAD proposed. The other methods are single points on that structure. The electrodes are strained onto the film, by amounts and in cells that can differ between members. An alloy is one ordered arrangement. A stack with an electrode of pure Fe, Co or Ni has collinear spin, and any other has no spin, even if it's magnetic. A barrier is the distance from the Fermi level to the film's band edge, extrapolated to its outermost cations along the straight line of the electrostatic potential at its middle's atoms, whose slope is the field. In a polar (001) fluorite that line is fitted with a tail from each face, which falls to 31% a plane, so its field is the one that the middle would have without the faces' distortions. The values with HSE06's edges are r²SCAN+rVV10's, moved by HSE06's shift of the edge in the film's bulk, so for one bulk their changes are r²SCAN+rVV10's own. These ideal interfaces miss our marks against measured ones, which are rough, oxidised and full of defects. Our 52 barriers with HSE06's edges are a mean of 0.6 eV (28%) off, counting three that we couldn't calculate as wholly wrong, and their changes between electrodes 0.47 eV (94%), with 71% of signs right. In GaN the Fermi level always came out too near the valence band, by up to 1.2 eV. In our own tests, HSE06 in the whole stack differed from its edges alone by a mean of 0.15 eV, and by up to 0.7 (25%). An electrode twice as thick moved two stacks' barriers by up to 0.07 eV (3%), and Quantum ESPRESSO matched VASP's PBEsol barriers to a mean of 0.01 eV (under 1%). Faces of nearly the same energy can have very different barriers, and the search can miss a lower one. Between HfO₂, Hf₀.₅Zr₀.₅O₂ and ZrO₂ on one electrode, beyond the usual shift between those films, 30% of the barriers differed by over 0.25 eV (14% of their mean), and the worst by 2.5 eV, which can reverse the change on switching. So such a difference may come from the face that was found, and not from the film or electrode."], "members": [{"member": "AlN", "note": "Its cell has 25 Å², with an electrode strained by up to 3%. It has doubts on a distorted electrode.", "HSE06's edges on r²SCAN+rVV10's line-up": 3.11}, {"member": "Al₀.₆₇Sc₀.₃₃N", "note": "Its cell has 28 Å², with an electrode strained by up to 2%.", "HSE06's edges on r²SCAN+rVV10's line-up": 2.52}]}, {"quantity": "the electron barrier at the top electrode, with the polarisation pointing towards it, in eV", "methods_and_checks": ["Each is a shorted, periodic stack at 0 K, relaxed in r²SCAN+rVV10 in VASP from one domain, with interfaces that the learned potential PET-MAD proposed. The other methods are single points on that structure. The electrodes are strained onto the film, by amounts and in cells that can differ between members. An alloy is one ordered arrangement. A stack with an electrode of pure Fe, Co or Ni has collinear spin, and any other has no spin, even if it's magnetic. A barrier is the distance from the Fermi level to the film's band edge, extrapolated to its outermost cations along the straight line of the electrostatic potential at its middle's atoms, whose slope is the field. In a polar (001) fluorite that line is fitted with a tail from each face, which falls to 31% a plane, so its field is the one that the middle would have without the faces' distortions. These ideal interfaces miss our marks against measured ones, which are rough, oxidised and full of defects. Our 52 barriers with HSE06's edges are a mean of 0.6 eV (28%) off, counting three that we couldn't calculate as wholly wrong, and their changes between electrodes 0.47 eV (94%), with 71% of signs right. In GaN the Fermi level always came out too near the valence band, by up to 1.2 eV. In our own tests, HSE06 in the whole stack differed from its edges alone by a mean of 0.15 eV, and by up to 0.7 (25%). An electrode twice as thick moved two stacks' barriers by up to 0.07 eV (3%), and Quantum ESPRESSO matched VASP's PBEsol barriers to a mean of 0.01 eV (under 1%). Faces of nearly the same energy can have very different barriers, and the search can miss a lower one. Between HfO₂, Hf₀.₅Zr₀.₅O₂ and ZrO₂ on one electrode, beyond the usual shift between those films, 30% of the barriers differed by over 0.25 eV (14% of their mean), and the worst by 2.5 eV, which can reverse the change on switching. So such a difference may come from the face that was found, and not from the film or electrode."], "members": [{"member": "AlN", "note": "Its cell has 25 Å², with an electrode strained by up to 3%. It has doubts on a distorted electrode.", "r²SCAN+rVV10": 3.01, "PBEsol": 2.56, "LDA": 2.64, "RPBE": 2.61, "TASK": 3.87}, {"member": "Al₀.₆₇Sc₀.₃₃N", "note": "Its cell has 28 Å², with an electrode strained by up to 2%.", "r²SCAN+rVV10": 2.18, "PBEsol": 1.85, "LDA": 1.8, "RPBE": 1.94, "TASK": 2.66}], "agreement": {"all methods": {"on_each_member's_sign": {"agree": 2, "disagree": 0}, "on_each_pair's_order": {"agree": 1, "disagree": 0}}, "PBEsol against r²SCAN+rVV10": {"on_each_member's_sign": {"agree": 2, "disagree": 0}, "on_each_pair's_order": {"agree": 1, "disagree": 0}, "mean_difference": -0.39, "mean_absolute_difference_as_percent_of_the_mean_size": 15.0, "mean_absolute_difference_in_changes_between_members_as_percent_of_their_mean_size": 14.5}, "LDA against r²SCAN+rVV10": {"on_each_member's_sign": {"agree": 2, "disagree": 0}, "on_each_pair's_order": {"agree": 1, "disagree": 0}, "mean_difference": -0.375, "mean_absolute_difference_as_percent_of_the_mean_size": 14.5, "mean_absolute_difference_in_changes_between_members_as_percent_of_their_mean_size": 1.2}, "RPBE against r²SCAN+rVV10": {"on_each_member's_sign": {"agree": 2, "disagree": 0}, "on_each_pair's_order": {"agree": 1, "disagree": 0}, "mean_difference": -0.32, "mean_absolute_difference_as_percent_of_the_mean_size": 12.3, "mean_absolute_difference_in_changes_between_members_as_percent_of_their_mean_size": 19.3}, "TASK against r²SCAN+rVV10": {"on_each_member's_sign": {"agree": 2, "disagree": 0}, "on_each_pair's_order": {"agree": 1, "disagree": 0}, "mean_difference": 0.67, "mean_absolute_difference_as_percent_of_the_mean_size": 25.8, "mean_absolute_difference_in_changes_between_members_as_percent_of_their_mean_size": 45.8}}}, {"quantity": "the electron barrier at the top electrode, with the polarisation pointing away from it, with HSE06's band edges, in eV", "methods_and_checks": ["Each is a shorted, periodic stack at 0 K, relaxed in r²SCAN+rVV10 in VASP from one domain, with interfaces that the learned potential PET-MAD proposed. The other methods are single points on that structure. The electrodes are strained onto the film, by amounts and in cells that can differ between members. An alloy is one ordered arrangement. A stack with an electrode of pure Fe, Co or Ni has collinear spin, and any other has no spin, even if it's magnetic. A barrier is the distance from the Fermi level to the film's band edge, extrapolated to its outermost cations along the straight line of the electrostatic potential at its middle's atoms, whose slope is the field. In a polar (001) fluorite that line is fitted with a tail from each face, which falls to 31% a plane, so its field is the one that the middle would have without the faces' distortions. The values with HSE06's edges are r²SCAN+rVV10's, moved by HSE06's shift of the edge in the film's bulk, so for one bulk their changes are r²SCAN+rVV10's own. These ideal interfaces miss our marks against measured ones, which are rough, oxidised and full of defects. Our 52 barriers with HSE06's edges are a mean of 0.6 eV (28%) off, counting three that we couldn't calculate as wholly wrong, and their changes between electrodes 0.47 eV (94%), with 71% of signs right. In GaN the Fermi level always came out too near the valence band, by up to 1.2 eV. In our own tests, HSE06 in the whole stack differed from its edges alone by a mean of 0.15 eV, and by up to 0.7 (25%). An electrode twice as thick moved two stacks' barriers by up to 0.07 eV (3%), and Quantum ESPRESSO matched VASP's PBEsol barriers to a mean of 0.01 eV (under 1%). Faces of nearly the same energy can have very different barriers, and the search can miss a lower one. Between HfO₂, Hf₀.₅Zr₀.₅O₂ and ZrO₂ on one electrode, beyond the usual shift between those films, 30% of the barriers differed by over 0.25 eV (14% of their mean), and the worst by 2.5 eV, which can reverse the change on switching. So such a difference may come from the face that was found, and not from the film or electrode."], "members": [{"member": "AlN", "note": "Its cell has 25 Å², with an electrode strained by up to 3%. It has doubts on a distorted electrode.", "HSE06's edges on r²SCAN+rVV10's line-up": 2.69}, {"member": "Al₀.₆₇Sc₀.₃₃N", "note": "Its cell has 28 Å², with an electrode strained by up to 2%.", "HSE06's edges on r²SCAN+rVV10's line-up": 2.61}]}, {"quantity": "the electron barrier at the top electrode, with the polarisation pointing away from it, in eV", "methods_and_checks": ["Each is a shorted, periodic stack at 0 K, relaxed in r²SCAN+rVV10 in VASP from one domain, with interfaces that the learned potential PET-MAD proposed. The other methods are single points on that structure. The electrodes are strained onto the film, by amounts and in cells that can differ between members. An alloy is one ordered arrangement. A stack with an electrode of pure Fe, Co or Ni has collinear spin, and any other has no spin, even if it's magnetic. A barrier is the distance from the Fermi level to the film's band edge, extrapolated to its outermost cations along the straight line of the electrostatic potential at its middle's atoms, whose slope is the field. In a polar (001) fluorite that line is fitted with a tail from each face, which falls to 31% a plane, so its field is the one that the middle would have without the faces' distortions. These ideal interfaces miss our marks against measured ones, which are rough, oxidised and full of defects. Our 52 barriers with HSE06's edges are a mean of 0.6 eV (28%) off, counting three that we couldn't calculate as wholly wrong, and their changes between electrodes 0.47 eV (94%), with 71% of signs right. In GaN the Fermi level always came out too near the valence band, by up to 1.2 eV. In our own tests, HSE06 in the whole stack differed from its edges alone by a mean of 0.15 eV, and by up to 0.7 (25%). An electrode twice as thick moved two stacks' barriers by up to 0.07 eV (3%), and Quantum ESPRESSO matched VASP's PBEsol barriers to a mean of 0.01 eV (under 1%). Faces of nearly the same energy can have very different barriers, and the search can miss a lower one. Between HfO₂, Hf₀.₅Zr₀.₅O₂ and ZrO₂ on one electrode, beyond the usual shift between those films, 30% of the barriers differed by over 0.25 eV (14% of their mean), and the worst by 2.5 eV, which can reverse the change on switching. So such a difference may come from the face that was found, and not from the film or electrode."], "members": [{"member": "AlN", "note": "Its cell has 25 Å², with an electrode strained by up to 3%. It has doubts on a distorted electrode.", "r²SCAN+rVV10": 2.6, "PBEsol": 2.14, "LDA": 2.25, "RPBE": 2.2, "TASK": 3.42}, {"member": "Al₀.₆₇Sc₀.₃₃N", "note": "Its cell has 28 Å², with an electrode strained by up to 2%.", "r²SCAN+rVV10": 2.27, "PBEsol": 1.9, "LDA": 1.87, "RPBE": 2.02, "TASK": 2.79}], "agreement": {"all methods": {"on_each_member's_sign": {"agree": 2, "disagree": 0}, "on_each_pair's_order": {"agree": 1, "disagree": 0}}, "PBEsol against r²SCAN+rVV10": {"on_each_member's_sign": {"agree": 2, "disagree": 0}, "on_each_pair's_order": {"agree": 1, "disagree": 0}, "mean_difference": -0.415, "mean_absolute_difference_as_percent_of_the_mean_size": 17.0, "mean_absolute_difference_in_changes_between_members_as_percent_of_their_mean_size": 27.3}, "LDA against r²SCAN+rVV10": {"on_each_member's_sign": {"agree": 2, "disagree": 0}, "on_each_pair's_order": {"agree": 1, "disagree": 0}, "mean_difference": -0.375, "mean_absolute_difference_as_percent_of_the_mean_size": 15.4, "mean_absolute_difference_in_changes_between_members_as_percent_of_their_mean_size": 15.2}, "RPBE against r²SCAN+rVV10": {"on_each_member's_sign": {"agree": 2, "disagree": 0}, "on_each_pair's_order": {"agree": 1, "disagree": 0}, "mean_difference": -0.325, "mean_absolute_difference_as_percent_of_the_mean_size": 13.3, "mean_absolute_difference_in_changes_between_members_as_percent_of_their_mean_size": 45.5}, "TASK against r²SCAN+rVV10": {"on_each_member's_sign": {"agree": 2, "disagree": 0}, "on_each_pair's_order": {"agree": 1, "disagree": 0}, "mean_difference": 0.67, "mean_absolute_difference_as_percent_of_the_mean_size": 27.5, "mean_absolute_difference_in_changes_between_members_as_percent_of_their_mean_size": 90.9}}}, {"quantity": "the upward polarisation in the film's middle, as a share of the bulk's at the same strain, after relaxing from the upward state", "methods_and_checks": ["Each is a shorted, periodic stack at 0 K, relaxed in r²SCAN+rVV10 in VASP from one domain, with interfaces that the learned potential PET-MAD proposed. The other methods are single points on that structure. The electrodes are strained onto the film, by amounts and in cells that can differ between members. An alloy is one ordered arrangement. A stack with an electrode of pure Fe, Co or Ni has collinear spin, and any other has no spin, even if it's magnetic. The barriers' changes on switching also miss our mark. Eight are a mean of 0.7 eV (130%) from measured ones, which is worse than guessing no change. SrRuO₃'s screening length on BaTiO₃ is 2.1 and 3.4 times two measured ones. An electrode twice as thick moved two stacks' changes by 0.05 eV (14 and 10%). Faces of nearly the same energy can have very different barriers, and the search can miss a lower one. Between HfO₂, Hf₀.₅Zr₀.₅O₂ and ZrO₂ on one electrode, beyond the usual shift between those films, 30% of the barriers differed by over 0.25 eV (14% of their mean), and the worst by 2.5 eV, which can reverse the change on switching. So such a difference may come from the face that was found, and not from the film or electrode."], "members": [{"member": "AlN", "note": "Its cell has 25 Å², with an electrode strained by up to 3%. It has doubts on a distorted electrode.", "r²SCAN+rVV10": 0.99}, {"member": "Al₀.₆₇Sc₀.₃₃N", "note": "Its cell has 28 Å², with an electrode strained by up to 2%.", "r²SCAN+rVV10": 1.01}]}, {"quantity": "the downward polarisation in the film's middle, as a share of the bulk's at the same strain, after relaxing from the downward state", "methods_and_checks": ["Each is a shorted, periodic stack at 0 K, relaxed in r²SCAN+rVV10 in VASP from one domain, with interfaces that the learned potential PET-MAD proposed. The other methods are single points on that structure. The electrodes are strained onto the film, by amounts and in cells that can differ between members. An alloy is one ordered arrangement. A stack with an electrode of pure Fe, Co or Ni has collinear spin, and any other has no spin, even if it's magnetic. The barriers' changes on switching also miss our mark. Eight are a mean of 0.7 eV (130%) from measured ones, which is worse than guessing no change. SrRuO₃'s screening length on BaTiO₃ is 2.1 and 3.4 times two measured ones. An electrode twice as thick moved two stacks' changes by 0.05 eV (14 and 10%). Faces of nearly the same energy can have very different barriers, and the search can miss a lower one. Between HfO₂, Hf₀.₅Zr₀.₅O₂ and ZrO₂ on one electrode, beyond the usual shift between those films, 30% of the barriers differed by over 0.25 eV (14% of their mean), and the worst by 2.5 eV, which can reverse the change on switching. So such a difference may come from the face that was found, and not from the film or electrode."], "members": [{"member": "AlN", "note": "Its cell has 25 Å², with an electrode strained by up to 3%. It has doubts on a distorted electrode.", "r²SCAN+rVV10": 1.02}, {"member": "Al₀.₆₇Sc₀.₃₃N", "note": "Its cell has 28 Å², with an electrode strained by up to 2%.", "r²SCAN+rVV10": 1.0}]}, {"quantity": "the top electrode's electron barrier with the polarisation pointing away from it, less that with it pointing towards it, in eV", "methods_and_checks": ["Each is a shorted, periodic stack at 0 K, relaxed in r²SCAN+rVV10 in VASP from one domain, with interfaces that the learned potential PET-MAD proposed. The other methods are single points on that structure. The electrodes are strained onto the film, by amounts and in cells that can differ between members. An alloy is one ordered arrangement. A stack with an electrode of pure Fe, Co or Ni has collinear spin, and any other has no spin, even if it's magnetic. A barrier is the distance from the Fermi level to the film's band edge, extrapolated to its outermost cations along the straight line of the electrostatic potential at its middle's atoms, whose slope is the field. In a polar (001) fluorite that line is fitted with a tail from each face, which falls to 31% a plane, so its field is the one that the middle would have without the faces' distortions. A cubic electrode on a perovskite starts from one registry in both polarities, and otherwise each polarity has its own lowest interfaces. A change in their bonding can outweigh the imperfect screening, and reverse the sign. The barriers' changes on switching also miss our mark. Eight are a mean of 0.7 eV (130%) from measured ones, which is worse than guessing no change. SrRuO₃'s screening length on BaTiO₃ is 2.1 and 3.4 times two measured ones. An electrode twice as thick moved two stacks' changes by 0.05 eV (14 and 10%). Faces of nearly the same energy can have very different barriers, and the search can miss a lower one. Between HfO₂, Hf₀.₅Zr₀.₅O₂ and ZrO₂ on one electrode, beyond the usual shift between those films, 30% of the barriers differed by over 0.25 eV (14% of their mean), and the worst by 2.5 eV, which can reverse the change on switching. So such a difference may come from the face that was found, and not from the film or electrode."], "members": [{"member": "AlN", "note": "Its cell has 25 Å², with an electrode strained by up to 3%. It has doubts on a distorted electrode.", "r²SCAN+rVV10": -0.42, "PBEsol": -0.42, "LDA": -0.4, "RPBE": -0.41, "TASK": -0.45}, {"member": "Al₀.₆₇Sc₀.₃₃N", "note": "Its cell has 28 Å², with an electrode strained by up to 2%."}]}, {"quantity": "the top electrode's effective screening length, in Å", "methods_and_checks": ["Each is a shorted, periodic stack at 0 K, relaxed in r²SCAN+rVV10 in VASP from one domain, with interfaces that the learned potential PET-MAD proposed. The other methods are single points on that structure. The electrodes are strained onto the film, by amounts and in cells that can differ between members. An alloy is one ordered arrangement. A stack with an electrode of pure Fe, Co or Ni has collinear spin, and any other has no spin, even if it's magnetic. A barrier is the distance from the Fermi level to the film's band edge, extrapolated to its outermost cations along the straight line of the electrostatic potential at its middle's atoms, whose slope is the field. In a polar (001) fluorite that line is fitted with a tail from each face, which falls to 31% a plane, so its field is the one that the middle would have without the faces' distortions. The effective screening length is ε₀ times the barrier's change on switching, over the displacement field's. A cubic electrode on a perovskite starts from one registry in both polarities, and otherwise each polarity has its own lowest interfaces. A change in their bonding can outweigh the imperfect screening, and reverse the sign. The barriers' changes on switching also miss our mark. Eight are a mean of 0.7 eV (130%) from measured ones, which is worse than guessing no change. SrRuO₃'s screening length on BaTiO₃ is 2.1 and 3.4 times two measured ones. An electrode twice as thick moved two stacks' changes by 0.05 eV (14 and 10%). Faces of nearly the same energy can have very different barriers, and the search can miss a lower one. Between HfO₂, Hf₀.₅Zr₀.₅O₂ and ZrO₂ on one electrode, beyond the usual shift between those films, 30% of the barriers differed by over 0.25 eV (14% of their mean), and the worst by 2.5 eV, which can reverse the change on switching. So such a difference may come from the face that was found, and not from the film or electrode."], "members": [{"member": "AlN", "note": "Its cell has 25 Å², with an electrode strained by up to 3%. It has doubts on a distorted electrode.", "r²SCAN+rVV10": -0.014}, {"member": "Al₀.₆₇Sc₀.₃₃N", "note": "Its cell has 28 Å², with an electrode strained by up to 2%."}]}, {"quantity": "the built-in voltage, as the top's electron barrier less the bottom's at no displacement field, in V", "methods_and_checks": ["Each is a shorted, periodic stack at 0 K, relaxed in r²SCAN+rVV10 in VASP from one domain, with interfaces that the learned potential PET-MAD proposed. The other methods are single points on that structure. The electrodes are strained onto the film, by amounts and in cells that can differ between members. An alloy is one ordered arrangement. A stack with an electrode of pure Fe, Co or Ni has collinear spin, and any other has no spin, even if it's magnetic. A barrier is the distance from the Fermi level to the film's band edge, extrapolated to its outermost cations along the straight line of the electrostatic potential at its middle's atoms, whose slope is the field. In a polar (001) fluorite that line is fitted with a tail from each face, which falls to 31% a plane, so its field is the one that the middle would have without the faces' distortions. The four built-in voltages that we checked against measurements were a mean of 1.3 V (about 190%) off, and two had the wrong sign. Faces of nearly the same energy can have very different barriers, and the search can miss a lower one. Between HfO₂, Hf₀.₅Zr₀.₅O₂ and ZrO₂ on one electrode, beyond the usual shift between those films, 30% of the barriers differed by over 0.25 eV (14% of their mean), and the worst by 2.5 eV, which can reverse the change on switching. So such a difference may come from the face that was found, and not from the film or electrode."], "members": [{"member": "AlN", "note": "Its cell has 25 Å², with an electrode strained by up to 3%. It has doubts on a distorted electrode.", "r²SCAN+rVV10": -0.69, "PBEsol": -0.64, "LDA": -0.64, "RPBE": -0.64, "TASK": -0.76}, {"member": "Al₀.₆₇Sc₀.₃₃N", "note": "Its cell has 28 Å², with an electrode strained by up to 2%."}]}, {"quantity": "the energy polarised upwards less downwards, in J/m²", "methods_and_checks": ["Each is a shorted, periodic stack at 0 K, relaxed in r²SCAN+rVV10 in VASP from one domain, with interfaces that the learned potential PET-MAD proposed. The other methods are single points on that structure. The electrodes are strained onto the film, by amounts and in cells that can differ between members. An alloy is one ordered arrangement. A stack with an electrode of pure Fe, Co or Ni has collinear spin, and any other has no spin, even if it's magnetic. These energies have no measured values to be checked against. Faces of nearly the same energy can have very different barriers, and the search can miss a lower one. Between HfO₂, Hf₀.₅Zr₀.₅O₂ and ZrO₂ on one electrode, beyond the usual shift between those films, 30% of the barriers differed by over 0.25 eV (14% of their mean), and the worst by 2.5 eV, which can reverse the change on switching. So such a difference may come from the face that was found, and not from the film or electrode."], "members": [{"member": "AlN", "note": "Its cell has 25 Å², with an electrode strained by up to 3%. It has doubts on a distorted electrode.", "PBEsol": 0.14, "LDA": 0.1, "RPBE": 0.1}, {"member": "Al₀.₆₇Sc₀.₃₃N", "note": "Its cell has 28 Å², with an electrode strained by up to 2%.", "r²SCAN+rVV10": -0.39, "PBEsol": -0.26, "LDA": -0.26, "RPBE": -0.26}]}, {"quantity": "the energy of the change, with the film polarised upwards, in eV for each atom or OH added, removed or replaced, against the gases' molecules", "methods_and_checks": ["Each is a shorted, periodic stack at 0 K, relaxed in r²SCAN+rVV10 in VASP from one domain, with interfaces that the learned potential PET-MAD proposed. The other methods are single points on that structure. The electrodes are strained onto the film, by amounts and in cells that can differ between members. An alloy is one ordered arrangement. A stack with an electrode of pure Fe, Co or Ni has collinear spin, and any other has no spin, even if it's magnetic. These energies have no measured values to be checked against. Faces of nearly the same energy can have very different barriers, and the search can miss a lower one. Between HfO₂, Hf₀.₅Zr₀.₅O₂ and ZrO₂ on one electrode, beyond the usual shift between those films, 30% of the barriers differed by over 0.25 eV (14% of their mean), and the worst by 2.5 eV, which can reverse the change on switching. So such a difference may come from the face that was found, and not from the film or electrode."], "members": [{"member": "AlN", "note": "Its cell has 25 Å², with an electrode strained by up to 3%. It has doubts on a distorted electrode.", "r²SCAN+rVV10": 0.98, "PBEsol": 1.09, "LDA": 0.72, "RPBE": 1.56}, {"member": "Al₀.₆₇Sc₀.₃₃N", "note": "Its cell has 28 Å², with an electrode strained by up to 2%.", "PBEsol": 0.17, "LDA": -0.18, "RPBE": 0.76}]}, {"quantity": "the energy of the change, with the film polarised downwards, in eV for each atom or OH added, removed or replaced, against the gases' molecules", "methods_and_checks": ["Each is a shorted, periodic stack at 0 K, relaxed in r²SCAN+rVV10 in VASP from one domain, with interfaces that the learned potential PET-MAD proposed. The other methods are single points on that structure. The electrodes are strained onto the film, by amounts and in cells that can differ between members. An alloy is one ordered arrangement. A stack with an electrode of pure Fe, Co or Ni has collinear spin, and any other has no spin, even if it's magnetic. These energies have no measured values to be checked against. Faces of nearly the same energy can have very different barriers, and the search can miss a lower one. Between HfO₂, Hf₀.₅Zr₀.₅O₂ and ZrO₂ on one electrode, beyond the usual shift between those films, 30% of the barriers differed by over 0.25 eV (14% of their mean), and the worst by 2.5 eV, which can reverse the change on switching. So such a difference may come from the face that was found, and not from the film or electrode."], "members": [{"member": "AlN", "note": "Its cell has 25 Å², with an electrode strained by up to 3%. It has doubts on a distorted electrode.", "r²SCAN+rVV10": 1.12, "PBEsol": 0.88, "LDA": 0.56, "RPBE": 1.4}, {"member": "Al₀.₆₇Sc₀.₃₃N", "note": "Its cell has 28 Å², with an electrode strained by up to 2%.", "r²SCAN+rVV10": 0.8, "PBEsol": 0.62, "LDA": 0.26, "RPBE": 1.21}], "agreement": {"all methods": {"on_each_member's_sign": {"agree": 2, "disagree": 0}, "on_each_pair's_order": {"agree": 1, "disagree": 0}}, "PBEsol against r²SCAN+rVV10": {"on_each_member's_sign": {"agree": 2, "disagree": 0}, "on_each_pair's_order": {"agree": 1, "disagree": 0}, "mean_difference": -0.21, "mean_absolute_difference_as_percent_of_the_mean_size": 21.9, "mean_absolute_difference_in_changes_between_members_as_percent_of_their_mean_size": 18.8}, "LDA against r²SCAN+rVV10": {"on_each_member's_sign": {"agree": 2, "disagree": 0}, "on_each_pair's_order": {"agree": 1, "disagree": 0}, "mean_difference": -0.55, "mean_absolute_difference_as_percent_of_the_mean_size": 57.3, "mean_absolute_difference_in_changes_between_members_as_percent_of_their_mean_size": 6.3}, "RPBE against r²SCAN+rVV10": {"on_each_member's_sign": {"agree": 2, "disagree": 0}, "on_each_pair's_order": {"agree": 1, "disagree": 0}, "mean_difference": 0.345, "mean_absolute_difference_as_percent_of_the_mean_size": 35.9, "mean_absolute_difference_in_changes_between_members_as_percent_of_their_mean_size": 40.6}}}]}